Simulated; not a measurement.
{"formula": "Ni2Si", "space_group": "Cmcm", "property": "band gap", "method": {"name": "HSE06, without phonons or spin–orbit coupling", "program": "dft", "known_error": "In our tests HSE06 closed several narrow gaps, of up to 0.3 eV, and an optical one of 0.75 eV. A zero can also be false where the real crystal has a lower symmetry."}, "values": {"band_gap_eV": 0.0}, "measured": ["Measured on Ni2Si (Pnma): band gap 0 eV (metallic, no gap)."], "structure": {"cell": {"a": 3.327, "b": 10.678, "c": 3.587}, "sites": [["Ni", "4c", 0, 0.0744, 0.25], ["Ni", "4c", 0, 0.7544, 0.25], ["Si", "4c", 0, 0.4008, 0.25]], "relaxed_in": "r²SCAN", "starting_structure": "a calculated one from the Alexandria database"}, "ground_state": {"method": "r²SCAN", "program": "dft", "energy_above_hull_meV_per_atom": 91, "band_gap_eV": 0.0, "magnetic_order": "none"}, "notes_on_the_results": {"notes": ["The remaining notes are on the crystal's structure and ground state.", "The crystal lies 91 meV per atom above another structure of this formula, a measured one (COD 2310985) in space group Pnma."]}, "run_times": {"this_property": ["HSE06 single point with band energies (6 atoms, 288 k-points, bands at 8 k-points): 18 s on 16 vCPUs (AMD EPYC)."]}}